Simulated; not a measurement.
{"formula": "BaAg2GeSe2S2", "space_group": "C2", "property": "refractive index and optical absorption", "method": {"name": "r²SCAN+rVV10 by independent particles, moved to HSE06's gap, without excitons, local fields, phonons or spin–orbit coupling", "program": "dft", "known_error": "In our tests on 54 crystals with direct gaps over 1.2 eV, it missed the refractive index measured below the gap by 3% on average, while Abbe numbers were about a quarter too high, and absorption near the edge was often only half the measured."}, "notes": ["The onsets share the error of HSE06's gap. In our tests on 80 compounds of Cu or Ag, HSE06 missed the measured gap by 0.35 eV on average, and was usually too narrow.", "Coordinates of k are in the reciprocal axes of the conventional cell.", "The remaining notes are on the crystal's structure and ground state.", "r²SCAN+rVV10 puts Cu's and Ag's filled d levels too high, so such a compound's gap is typically 0.6 to 1.1 eV too narrow, and can close."], "caution": "Some of these results are doubtful; see the notes after them.", "values": {"refractive_index_at_long_wavelengths": 2.53, "electronic_permittivity": 6.43, "refractive_index_at_589_nm": 2.74, "refractive_index_at_589_nm_by_polarisation": {"along b": 2.61, "at 15° from a": 2.78, "at 28° from c": 2.83}, "birefringence_at_long_wavelengths": 0.159, "birefringence_at_589_nm": 0.222, "abbe_number": null, "onset_of_direct_absorption_at_1_per_μm_eV": 2.59, "onset_above_band_gap_eV": 1.25, "onset_of_direct_absorption_at_10_per_μm_eV": 3.2, "direct_absorption_at_589_nm_per_μm": 0.32, "efficiency_of_an_ideal_solar_cell_0.5_μm_thick_by_direct_absorption_percent": 9.9}, "structure": {"cell": {"a": 9.76, "b": 8.09, "c": 6.895, "beta": 133.08}, "sites": [["Ag", "2a", 0, 0, 0], ["Ag", "2a", 0, 0.3772, 0], ["Ba", "2b", 0, 0.7031, 0.5], ["Ge", "2b", 0, 0.212, 0.5], ["Se", "4c", 0.1964, 0.0455, 0.8846], ["S", "4c", 0.1829, 0.3656, 0.489]], "relaxed_in": "r²SCAN+rVV10", "starting_structure": "a calculated one from the Open Quantum Materials Database"}, "ground_state": {"method": "r²SCAN+rVV10", "program": "dft", "energy_above_hull_meV_per_atom": 4, "magnetic_order": "none"}, "notes_on_the_results": {"notes": ["Every transition is moved up by 0.60 eV, which makes the least direct gap 1.36 eV, as in HSE06. The band gap in HSE06 is 1.33 eV, and without phonons nothing is absorbed between the two.", "The transition across r²SCAN+rVV10's least direct gap, at the zone-boundary point k = (0, 1, 0), is weak: its Kane energy 2|p|²/m is 0.05 eV, as a mean over polarisations. The first transition at that point whose mean Kane energy is 1 eV or more lies 1.96 eV higher.", "Direct absorption that is under 1 per μm, but can still matter in a thick piece, begins at the least direct gap of 1.36 eV.", "Some polarisation reaches 1 per μm at 2.35 eV, and at 2.77 eV all of them do, a spread of 0.42 eV. The first polarisation lies at 6° from c and the last along b, 90° apart.", "Up to 8 eV, the mean ε₂, smoothed by 0.1 eV, has peaks of 7.9 at 4.7 eV and 8.5 at 6.3 eV.", "Light of 589 nm lies above the direct gap, so the index there is the real part of a complex one, which we haven't tested and which can change fast with the wavelength. The mean index rises by 0.1974 from 656 to 486 nm, for an Abbe number of 8.8, which doesn't count, since the crystal absorbs at or near those wavelengths.", "Sunlight (AM1.5G) offers 35.1 mA/cm² above the band gap of 1.33 eV, of which a film 500 nm thick on a mirror, with no reflection at its front, absorbs 10.7. With only the radiative loss of a perfect absorber with that gap, a film's efficiency would be 9.9%."]}, "run_times": {"this_property": ["HSE06 single point with band energies (8 atoms, 100 k-points, bands at 1 k-point): 22 s on 16 vCPUs (AMD EPYC).", "r²SCAN+rVV10 single point with independent-particle optics (8 atoms, 180 k-points, 95 bands, k·p interpolation between the k-points): 82 s on 4 vCPUs (AMD EPYC).", "r²SCAN+rVV10 single point with independent-particle optics (8 atoms, 180 k-points, 1 k-point for the optics, 18 empty bands): 49 s on 4 vCPUs (AMD EPYC).", "Together these used 15 vCPU-minutes."]}}